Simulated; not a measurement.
{"formula": "Cs3Rb3CaCl8", "space_group": "R-3m", "property": "effective masses", "method": {"name": "r²SCAN+rVV10 without spin–orbit coupling or phonons, as the bare bands' conductivity masses, averaged over each edge's carriers at 300 K", "program": "The DFT code and BoltzTraP2 26.3.1", "known_error": "We have no test on bands as narrow as its holes', whose masses depend strongly on the functional, and whose real carriers often hop as small polarons, while in our tests the electrons' masses of 12 semiconductors were 8% off HSE06's."}, "notes": ["A carrier's mass is the harmonic mean over directions.", "The distance to the next band is the least at one k-point, among the states within 0.1 eV of the edge.", "Coordinates of k are in the reciprocal axes of the conventional cell.", "The remaining notes are on the crystal's structure and ground state.", "The gap of a halide in r²SCAN+rVV10 is typically 25 to 35% too narrow, by our tests."], "structure": {"cell": {"a": 9.254, "c": 23.723}, "sites": [["Cs", "9d", 0.5, 0, 0.5], ["Rb", "9e", 0.5, 0, 0], ["Ca", "3a", 0, 0, 0], ["Cl", "6c", 0, 0, 0.2559], ["Cl", "18h", 0.1417, 0.8583, 0.0664]], "relaxed_in": "r²SCAN+rVV10", "starting_structure": "a calculated one from the Alexandria database"}, "values": {"electron_mass_mₑ": 0.53, "electron_masses_by_direction_mₑ": {"in the ab plane": 0.52, "along c": 0.55}, "electron_density_of_states_mass_mₑ": 0.52, "effective_density_of_conduction_states_at_300_K_per_cm3": 9.3e+18, "conduction_bottom_at": "Γ", "distance_to_the_next_conduction_band_eV": 0.81, "hole_mass_mₑ": 5.0, "hole_masses_by_direction_mₑ": {"in the ab plane": 5.9, "along c": 3.8}, "hole_density_of_states_mass_mₑ": 14, "effective_density_of_valence_states_at_300_K_per_cm3": 1.3e+21, "valence_top_at": "zone-boundary point k = (0, 0.5, 1)", "distance_to_the_next_valence_band_eV": 0.0}, "ground_state": {"method": "r²SCAN+rVV10", "program": "dft", "energy_above_hull_meV_per_atom": 40, "magnetic_order": "none"}, "notes_on_the_results": {"notes": ["Two bands meet at the valence top, to within 5 meV."]}, "run_times": {"this_property": ["r²SCAN+rVV10 single point with band energies, 5 runs (15 atoms, 16 k-points): from 9 s (bands at 16 k-points) to 40 s (bands at 260 k-points) on 16 vCPUs, summing to 2.3 min.", "BoltzTraP2, band interpolation and Boltzmann transport (15 atoms, 16 bands, 348 irreducible k-points): 6 s on 4 vCPUs (AMD EPYC).", "Together these used 38 vCPU-minutes."]}}